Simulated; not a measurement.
{"material": "amorphous SiO₂/largely crystalline HfO₂ with an oxide layer of 75% Sn and 25% Ce", "family": "dipole layers between amorphous silica and largely crystalline hafnia", "design": {"dopant": "Sn", "codopant": "Ce", "share": 25}, "added_cations_1e14_per_cm2": {"Ce": 1.81, "Sn": 5.44}, "method": "Learned potentials made this structure. NEP89 quenched the two films, and PET-MAD relaxed them, and then, with every mass set to 25 u, melted the middle of the stack at 5000 K, held it at 3200 K for 4.5 ps, cooled it to 1400 K in 9 ps and then to 100 K, and relaxed it. r²SCAN at 500 eV (PAW, Γ point, dipole correction) then relaxed it for up to 12 steps, towards 0.12 eV/Å. Atoms tagged 0 stayed where the potentials put them, and those tagged 2 moved as one body. The undoped stacks' and crystalline oxides' values were calculated beforehand in the DFT code, with the same PAW files. A threshold shift is the vacuum step of a blank, which is the same stack with a layer of HfO₂, less this stack's.", "check_against_measurements": "This method missed its check: for six elements, differences between mean shifts were 0.32 V off, where 0.25 was allowed and predicting no change gives 0.44. That supports a large change's direction, and not its size. The other quantities are unchecked. No measured shift was compared for Ce. No measured shift was compared for Sn.", "limits": "There is no silicon channel, gate metal or fixed charge, and the layer was put at the interface by hand. The potentials have no explicit long-range electrostatics. PET-MAD's energies favour large dipoles more than r²SCAN's do, so it probably exaggerates differences between layers. The slab's free faces can set its gap. The melt's height is fixed by an assumed volume for each oxide, which the added thickness mostly repeats.", "note": "This is one small glass. Its step scatters from glass to glass by 0.6 to 1.2 V, depending on the layer, so only the mean of many is a prediction. A state's shares are as the DFT code divides it among the atoms, and another division would give other shares.", "zero_of_the_shifts": "The blank only adds HfO₂ to HfO₂, which should shift nothing, yet its vacuum step lies 0.26 ± 0.05 V from that of the stack with no layer, for an unknown cause. So the zero of these shifts is unsure by about that much, and those from the blank were mostly more negative than the measured ones. This layer's mean shift is negative from the blank and positive from the stack with no layer, so the calculation doesn't show which way it moves a threshold.", "threshold_shift_of_all_cells_V": {"mean": -0.17, "standard_error": 0.061, "cells": 120, "mean_from_the_stack_with_no_layer": 0.108}, "r2SCAN": {"vacuum_step_hafnia_less_silica_eV": -1.775, "slab_gap_eV": 1.41, "highest_filled_state_shares": {"O": 0.95, "Si": 0.0, "Hf": 0.04, "Sn": 0.0, "Ce": 0.0}, "lowest_empty_state_shares": {"O": 0.06, "Si": 0.0, "Hf": 0.0, "Sn": 0.01, "Ce": 0.92}, "threshold_shift_V": 0.131, "largest_force_left_eV_per_angstrom": 0.2, "dopants": {"Ce": {"effective_coordination_number": 6.51, "oxygen_bond_angstrom": 2.358, "share_of_its_oxygens_on_Si": 0.29, "share_of_its_oxygens_on_Hf": 0.64}, "Sn": {"effective_coordination_number": 4.86, "oxygen_bond_angstrom": 2.027, "share_of_its_oxygens_on_Si": 0.28, "share_of_its_oxygens_on_Hf": 0.6}}, "Si_O_Si_bridges": 44, "oxygens_on_one_Si": 9, "O_O_bonds": 0}, "structure_from_the_learned_potentials": {"cell_angstrom": [10.5, 10.5, 29.0], "elements": "O Si Si O O Si Si O O Si O O Si O O O O O Si O O O O O O O O O Si O O Si O O O Si Si O O O Si O O O Si O O Si O O Si Si Si O Si O O O O Si O O Si Si Si O Si Si O O O O O O Hf O Hf Hf O O O O Hf Hf O Hf O O O O O O Hf Hf O O Hf Hf O O Hf O O Hf Hf O O O O Hf Hf O O Hf O O Hf O O O O O Hf O O Hf O Hf O Hf O O O O Hf O O O Hf O O O O Hf Sn O O Sn O O Sn O Ce Ce Sn Sn O O O O O Sn O O O O O O", "tags": "011101000001011010001111010101010000000011110111101000111001010111011001112211222121221112221211221122122221111211211122121212111222221211221121111111111111111111111111", "positions_angstrom": [[0.079, 10.281, 7.51], [8.42, 2.803, 11.567], [7.457, 5.495, 10.622], [1.019, 3.604, 9.655], [1.404, 2.57, 7.306], [6.832, 3.081, 8.993], [5.028, 10.358, 6.874], [2.867, 2.865, 5.196], [10.083, 4.404, 7.529], [9.795, 4.608, 5.918], [2.537, 8.238, 8.278], [7.967, 2.477, 9.997], [1.362, 2.436, 5.684], [3.116, 6.164, 16.128], [3.626, 9.436, 12.384], [9.0, 10.304, 5.35], [8.367, 4.525, 11.504], [5.268, 10.115, 8.453], [1.043, 3.939, 8.106], [8.203, 4.44, 5.567], [8.508, 9.191, 8.952], [6.052, 5.811, 11.406], [10.068, 2.791, 11.722], [0.182, 8.41, 9.956], [4.459, 1.349, 6.57], [0.778, 0.133, 12.184], [0.972, 0.906, 5.294], [4.916, 7.925, 10.645], [0.024, 10.211, 5.872], [1.089, 4.864, 11.941], [4.045, 9.175, 6.341], [4.975, 0.643, 9.74], [6.815, 3.069, 7.35], [0.403, 8.743, 5.351], [2.076, 5.134, 7.711], [9.358, 0.05, 8.562], [3.682, 5.298, 7.933], [0.218, 3.483, 5.157], [10.279, 6.094, 5.468], [7.656, 1.917, 5.231], [4.629, 6.326, 10.809], [1.063, 7.308, 12.518], [8.579, 1.063, 12.144], [2.211, 2.577, 11.84], [0.621, 7.326, 6.091], [4.188, 5.504, 9.466], [0.441, 5.846, 14.717], [5.077, 9.092, 11.775], [6.188, 8.831, 12.965], [2.228, 7.192, 5.88], [0.13, 7.176, 13.846], [4.264, 2.882, 6.042], [7.805, 0.562, 6.096], [8.265, 0.832, 7.641], [9.824, 0.169, 11.509], [5.55, 2.136, 9.394], [6.927, 4.694, 9.29], [6.435, 10.212, 6.092], [4.238, 3.925, 7.299], [1.815, 6.236, 11.592], [4.31, 6.599, 7.179], [1.667, 6.488, 9.984], [3.308, 7.849, 6.889], [0.98, 3.405, 11.279], [1.178, 7.646, 8.963], [9.964, 0.641, 9.922], [7.058, 3.302, 5.779], [9.06, 8.312, 10.208], [3.418, 6.156, 11.871], [5.545, 3.432, 5.162], [0.199, 7.421, 7.676], [9.018, 9.212, 11.559], [9.602, 7.31, 20.267], [1.343, 8.623, 17.783], [4.159, 3.771, 22.317], [0.277, 3.773, 23.791], [2.928, 7.205, 18.466], [4.046, 1.907, 15.592], [5.574, 5.526, 21.834], [3.045, 5.52, 22.029], [2.719, 0.269, 23.839], [7.834, 1.931, 15.152], [6.822, 2.02, 23.417], [0.223, 5.728, 19.702], [8.296, 5.521, 22.029], [6.823, 9.019, 23.417], [6.795, 2.548, 17.738], [6.79, 5.445, 17.648], [9.041, 7.135, 13.461], [7.968, 7.269, 23.841], [5.528, 3.774, 23.789], [5.572, 2.023, 21.832], [2.995, 0.385, 18.412], [1.574, 9.018, 23.419], [6.613, 8.863, 17.67], [9.902, 3.791, 20.06], [1.573, 5.519, 23.42], [4.16, 7.271, 22.318], [9.289, 8.932, 18.205], [10.061, 0.42, 16.315], [1.573, 2.02, 23.417], [0.278, 0.273, 23.79], [1.534, 2.112, 18.38], [9.41, 3.77, 22.317], [9.41, 7.272, 22.317], [0.277, 7.275, 23.793], [0.323, 2.024, 21.834], [7.05, 3.871, 19.864], [9.571, 0.143, 20.277], [5.637, 9.073, 19.5], [5.69, 5.503, 19.709], [3.046, 9.02, 22.029], [1.5, 5.583, 18.128], [5.043, 5.51, 16.286], [7.969, 0.269, 23.84], [4.365, 5.746, 18.217], [7.47, 7.887, 14.373], [1.528, 0.084, 19.776], [2.718, 7.267, 23.842], [3.045, 2.022, 22.028], [4.327, 7.274, 20.168], [8.295, 9.021, 22.029], [0.121, 1.766, 19.738], [2.719, 3.77, 23.843], [1.613, 7.306, 19.976], [9.409, 0.271, 22.316], [9.193, 1.953, 18.333], [5.597, 2.152, 19.508], [6.689, 0.37, 19.258], [4.158, 0.271, 22.316], [5.527, 0.275, 23.79], [0.324, 5.525, 21.835], [8.295, 2.022, 22.027], [5.527, 7.274, 23.792], [0.264, 8.968, 19.698], [0.324, 9.024, 21.833], [2.5, 0.694, 16.384], [6.838, 7.28, 19.685], [6.824, 5.519, 23.419], [5.574, 9.024, 21.834], [4.306, 1.844, 17.957], [4.488, 3.796, 20.209], [7.969, 3.769, 23.842], [8.339, 3.807, 18.34], [7.483, 3.874, 14.558], [8.723, 7.575, 16.099], [9.222, 5.716, 18.338], [1.42, 5.006, 16.169], [3.986, 1.365, 13.688], [5.152, 3.707, 15.465], [7.927, 7.293, 17.949], [10.288, 3.718, 16.599], [6.757, 0.715, 13.679], [7.498, 0.573, 17.11], [10.338, 8.931, 16.431], [2.732, 0.705, 12.101], [5.744, 10.438, 11.039], [3.944, 9.033, 18.279], [7.128, 2.803, 12.734], [5.662, 0.711, 15.739], [0.535, 8.516, 14.685], [0.809, 1.966, 16.506], [2.247, 3.214, 15.672], [3.441, 0.706, 10.186], [6.081, 6.737, 15.176], [8.291, 6.883, 10.287], [4.33, 0.367, 20.136], [7.787, 9.792, 14.913]]}, "structure_after_r2SCAN": {"cell_angstrom": [10.5, 10.5, 29.0], "elements": "O Si Si O O Si Si O O Si O O Si O O O O O Si O O O O O O O O O Si O O Si O O O Si Si O O O Si O O O Si O O Si O O Si Si Si O Si O O O O Si O O Si Si Si O Si Si O O O O O O Hf O Hf Hf O O O O Hf Hf O Hf O O O O O O Hf Hf O O Hf Hf O O Hf O O Hf Hf O O O O Hf Hf O O Hf O O Hf O O O O O Hf O O Hf O Hf O Hf O O O O Hf O O O Hf O O O O Hf Sn O O Sn O O Sn O Ce Ce Sn Sn O O O O O Sn O O O O O O", "tags": "011101000001011010001111010101010000000011110111101000111001010111011001112211222121221112221211221122122221111211211122121212111222221211221121111111111111111111111111", "positions_angstrom": [[0.079, 10.281, 7.51], [8.373, 2.868, 11.483], [7.443, 5.545, 10.587], [0.989, 3.623, 9.661], [1.404, 2.57, 7.306], [6.824, 3.115, 8.962], [5.028, 10.358, 6.874], [2.867, 2.865, 5.196], [10.083, 4.404, 7.529], [9.795, 4.608, 5.918], [2.537, 8.238, 8.278], [8.032, 2.569, 9.903], [1.362, 2.436, 5.684], [2.902, 6.06, 15.386], [3.358, 9.331, 12.074], [9.0, 10.304, 5.35], [8.31, 4.593, 11.554], [5.268, 10.115, 8.453], [1.043, 3.939, 8.106], [8.203, 4.44, 5.567], [8.506, 9.193, 8.921], [6.05, 5.874, 11.4], [10.009, 2.87, 11.727], [0.173, 8.404, 9.967], [4.459, 1.349, 6.57], [0.646, 0.204, 12.214], [0.972, 0.906, 5.294], [4.846, 7.891, 10.435], [0.024, 10.211, 5.872], [1.134, 4.876, 11.956], [4.045, 9.175, 6.341], [4.926, 0.68, 9.67], [6.815, 3.069, 7.35], [0.403, 8.743, 5.351], [2.076, 5.134, 7.711], [9.358, 0.05, 8.562], [3.682, 5.298, 7.933], [0.218, 3.483, 5.157], [10.279, 6.094, 5.468], [7.656, 1.917, 5.231], [4.62, 6.309, 10.74], [1.086, 7.365, 12.357], [8.457, 1.174, 12.082], [2.137, 2.561, 11.846], [0.621, 7.326, 6.091], [4.188, 5.414, 9.469], [0.129, 5.99, 14.489], [4.854, 9.026, 11.594], [5.868, 8.68, 12.838], [2.228, 7.192, 5.88], [0.009, 7.266, 13.541], [4.264, 2.882, 6.042], [7.805, 0.562, 6.096], [8.265, 0.832, 7.641], [9.717, 0.245, 11.491], [5.58, 2.15, 9.425], [6.896, 4.728, 9.287], [6.435, 10.212, 6.092], [4.238, 3.925, 7.299], [1.85, 6.232, 11.526], [4.31, 6.599, 7.179], [1.679, 6.463, 9.933], [3.308, 7.849, 6.889], [0.941, 3.432, 11.27], [1.173, 7.65, 8.949], [9.936, 0.679, 9.917], [7.058, 3.302, 5.779], [9.05, 8.336, 10.178], [3.448, 6.169, 11.851], [5.545, 3.432, 5.162], [0.199, 7.421, 7.676], [8.906, 9.296, 11.496], [9.141, 7.345, 19.705], [0.981, 8.807, 17.376], [3.672, 3.811, 21.814], [-0.21, 3.814, 23.288], [2.509, 7.28, 18.071], [3.783, 1.818, 15.276], [5.087, 5.566, 21.331], [2.558, 5.561, 21.526], [2.232, 0.31, 23.337], [7.598, 2.428, 14.897], [6.336, 2.06, 22.914], [-0.184, 5.764, 19.2], [7.809, 5.561, 21.526], [6.336, 9.06, 22.915], [6.325, 2.558, 17.422], [6.378, 5.469, 17.211], [8.946, 7.193, 13.028], [7.481, 7.31, 23.338], [5.041, 3.814, 23.286], [5.085, 2.064, 21.329], [2.518, 0.323, 17.951], [1.087, 9.059, 22.916], [6.223, 8.808, 17.228], [9.488, 3.838, 19.551], [1.086, 5.56, 22.917], [3.673, 7.311, 21.816], [8.868, 9.046, 17.732], [9.696, 0.492, 15.893], [1.086, 2.06, 22.914], [-0.209, 0.314, 23.288], [1.132, 2.05, 17.847], [8.924, 3.811, 21.814], [8.923, 7.313, 21.815], [-0.21, 7.316, 23.29], [-0.164, 2.065, 21.331], [6.614, 3.959, 19.482], [9.125, 0.218, 19.745], [5.208, 9.076, 19.047], [5.218, 5.515, 19.237], [2.559, 9.06, 21.526], [1.143, 5.697, 17.597], [4.717, 5.508, 15.829], [7.482, 0.31, 23.337], [3.924, 5.786, 17.674], [7.384, 7.776, 13.953], [1.113, 0.137, 19.388], [2.231, 7.308, 23.339], [2.558, 2.063, 21.525], [3.864, 7.289, 19.671], [7.808, 9.062, 21.526], [-0.278, 1.818, 19.248], [2.232, 3.81, 23.34], [1.162, 7.358, 19.525], [8.922, 0.312, 21.813], [8.781, 2.052, 17.847], [5.108, 2.146, 19.078], [6.267, 0.351, 18.864], [3.672, 0.312, 21.814], [5.04, 0.315, 23.287], [-0.162, 5.566, 21.332], [7.809, 2.062, 21.524], [5.04, 7.314, 23.29], [-0.167, 9.049, 19.256], [-0.163, 9.064, 21.33], [2.168, 0.632, 15.837], [6.387, 7.28, 19.27], [6.337, 5.56, 22.916], [5.087, 9.064, 21.332], [3.893, 1.758, 17.448], [4.01, 3.819, 19.663], [7.482, 3.81, 23.339], [7.849, 3.856, 17.957], [6.721, 3.942, 14.054], [8.376, 7.547, 15.722], [8.827, 5.709, 17.825], [1.213, 4.954, 15.689], [4.001, 1.208, 13.365], [4.88, 3.7, 15.016], [7.59, 7.335, 17.624], [10.128, 3.71, 15.999], [6.487, 0.634, 13.361], [7.246, 0.604, 16.859], [9.953, 9.016, 16.011], [2.599, 0.665, 11.882], [5.592, 10.426, 11.025], [3.57, 9.037, 17.777], [6.806, 2.881, 12.373], [5.55, 0.76, 15.38], [0.282, 8.649, 14.336], [0.538, 1.959, 15.927], [2.12, 3.177, 15.233], [3.369, 0.787, 10.025], [6.333, 5.923, 14.407], [8.275, 6.912, 10.247], [3.857, 0.385, 19.629], [7.636, 9.744, 14.471]]}, "run_times": ["melt and quench of 2 cells with the learned potential PET-MAD, 64 runs (168 atoms): 2,030 to 7,468 s each on 4 vCPUs (AMD EPYC, Intel Xeon).", "r²SCAN relaxation, 128 runs (168 atoms): 374 to 7,427 s each on 16 vCPUs (AMD EPYC, Intel Xeon).", "HSE06 single point, 3 runs (168 atoms): 549 to 1,929 s each on 16 vCPUs (AMD EPYC, Intel Xeon)."]}